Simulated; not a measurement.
{"formula": "TlSc2PuO8", "space_group": "Cmmm", "property": "refractive index and optical absorption", "method": {"name": "r²SCAN by independent particles, moved to HSE06's gap, without excitons, local fields, phonons or spin–orbit coupling", "program": "dft", "known_error": "We have no test on magnets, and in our tests on 54 other crystals with direct gaps over 1.2 eV, it missed the refractive index measured below the gap by 3% on average."}, "notes": ["In a magnet one shift for all transitions is crude, and those within an ion's own shell, which colour many such crystals, are missing. With Tl and Pu, spin–orbit coupling could lower the edge by anything from almost nothing to about 1.2 eV, and no value from this spectrum is corrected for that. If p, d or f levels of Tl and Pu form a band edge, spin–orbit coupling mixes them, which can brighten a weak or forbidden transition, though not one that parity forbids, and can shrink the spread between polarisations. r²SCAN misplaces the f levels of Pu, so the transitions from or to them are unreliable.", "Spin–orbit coupling, which is left out, splits a partly filled f shell, and may change the gap and this spectrum markedly.", "The onsets share the error of HSE06's gap. We have no test on such magnets, and in our tests on four magnetic dioxides of actinides HSE06 missed the measured gap by 0.3 eV on average.", "The remaining notes are on the crystal's structure and ground state.", "A partly filled 5f shell has several states in r²SCAN, and a calculation can end in one that is up to 0.1 eV per atom above the lowest, with another gap and another ranking of the magnetic orders.", "r²SCAN puts the filled 5f levels of plutonium too high and the empty ones too low, so the real gap may be much wider than r²SCAN's, as it was by 1.5 to 2 eV in our tests of three dioxides.", "With spin–orbit coupling a gap in r²SCAN is usually too narrow, so it needn't be nearer the real one than the gap without.", "r²SCAN can choose the wrong magnetic order, or give one to a crystal that really has none."], "caution": "The crystal's structure or ground state is in some doubt; see the notes after the results.", "values": {"refractive_index_at_long_wavelengths": 2.33, "electronic_permittivity": 5.43, "refractive_index_at_589_nm": 2.49, "refractive_index_at_589_nm_by_polarisation": {"along a": 2.57, "along b": 2.37, "along c": 2.51}, "birefringence_at_long_wavelengths": 0.155, "birefringence_at_589_nm": 0.197, "abbe_number": null, "onset_of_direct_absorption_at_1_per_μm_eV": 2.84, "onset_above_band_gap_eV": 0.33, "onset_of_direct_absorption_at_10_per_μm_eV": 3.15, "direct_absorption_at_589_nm_per_μm": 0, "efficiency_of_an_ideal_solar_cell_0.5_μm_thick_by_direct_absorption_percent": 6.0}, "structure": {"cell": {"a": 6.682, "b": 6.953, "c": 6.746}, "sites": [["Tl", "2a", 0, 0, 0], ["Sc", "4l", 0, 0.5, 0.243], ["Pu", "2d", 0, 0, 0.5], ["O", "4g", 0.3104, 0, 0], ["O", "4h", 0.2973, 0, 0.5], ["O", "8n", 0, 0.1997, 0.2849]], "relaxed_in": "r²SCAN", "starting_structure": "a calculated one from the Alexandria database"}, "ground_state": {"method": "r²SCAN", "program": "dft", "energy_above_hull_meV_per_atom": 80, "magnetic_order": "antiferromagnetic"}, "notes_on_the_results": {"notes": ["Every transition is moved up by 1.06 eV, which makes the least direct gap 2.52 eV, as in HSE06. That is also its band gap.", "The transition across r²SCAN's least direct gap is forbidden or nearly so: its Kane energy 2|p|²/m is under 0.01 eV. The first transition at that point whose mean Kane energy is 1 eV or more lies 2.65 eV higher.", "Direct absorption that is under 1 per μm, but can still matter in a thick piece, begins at the least direct gap of 2.52 eV.", "Some polarisation reaches 1 per μm at 2.84 eV, and at 2.98 eV all of them do, a spread of 0.14 eV. By axis, it is first reached at 2.84 eV along a, 2.98 eV along b and 2.84 eV along c.", "Up to 10 eV, the mean ε₂, smoothed by 0.1 eV, has peaks of 4.5 at 3.8 eV, 4.0 at 4.7 eV, 6.2 at 6.4 eV and 6.8 at 7.3 eV.", "The mean index rises by 0.1677 from 656 to 486 nm, for an Abbe number of 8.9, which doesn't count, since the crystal absorbs at or near those wavelengths.", "Sunlight (AM1.5G) offers 6.0 mA/cm² above the band gap of 2.52 eV, of which a film 500 nm thick on a mirror, with no reflection at its front, absorbs 3.0. With only the radiative loss of a perfect absorber with that gap, a film's efficiency would be 6.0%.", "The remaining notes are on the crystal's structure and ground state.", "The ground state's moments on plutonium are the spins alone, without the orbital moments that spin–orbit coupling brings. The real moments on plutonium, and their order, may be quite different, or they may vanish."]}, "run_times": {"this_property": ["HSE06 single point with band energies, 2 runs (24 atoms, 30 k-points, bands at 6 k-points, spin-polarised): 3.6 to 9.7 min each on 16 vCPUs.", "PBEsol+U single point, 2 runs (24 atoms, 12 k-points, spin-polarised): 24 to 29 s each on 4 vCPUs (Intel Xeon).", "PBEsol+U search for the lowest filling of the orbitals (24 atoms, 12 k-points, spin-polarised, light settings): 85 s on 4 vCPUs (Intel Xeon).", "r²SCAN single point with independent-particle optics, 2 runs (24 atoms, 128 k-points, spin-polarised): 22 s (1 k-point for the optics, 75 empty bands) and 14 min (113 empty bands, k·p interpolation between the k-points) on 16 vCPUs.", "Together these used 7.6 vCPU-hours."]}}